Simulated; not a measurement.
{"formula": "Ba2Co2F11", "space_group": "P3_2", "property": "magnetic ground state among collinear orders", "method": {"name": "r²SCAN+U (U = 2.3 eV on Co)", "program": "dft", "known_error": "On oxides and halides with a U in our tests, it told rightly whether a magnet has a net moment or is an antiferromagnet in 158 of 184, missed measured ordered moments by 0.3 μB on average, and gave an order to 10 of 11 that really have none. Its competing phases and elements may have used any of our builds. Put on one zero, their energies agreed within 0.13 meV per atom in nine of ten, but about one magnetic run in fifty ended in another state."}, "notes": ["The moments are spins alone, and a site's is that within a sphere whose radius is about 0.4 of its atom's shortest bond.", "A label such as Co1 counts that element's sites, in the structure's order.", "In our tests on five chlorides and bromides, the gap in r²SCAN with a U was up to 1.5 eV too narrow. We have tested no fluoride, whose gap may be several eV too narrow."], "caution": "Some of these results are doubtful; see the notes after them.", "values": {"magnetic_order": "ferrimagnetic", "kind_of_order_is_decided_in_this_method": true, "net_moment_μB_per_formula_unit": 1.0, "magnetisation_T": 0.05, "site_moments_μB": {"Co1": -3.1, "Co2": 3.05, "F1": 0.12, "F2": 0.51, "F3": -0.1, "F5": -0.07, "F6": -0.16, "F7": 0.2, "F8": 0.14, "F9": 0.45, "F11": -0.09}, "list_of_orders": [{"order": "the ground state's order (spins opposed in all of the Co1–Co2 pairs at 3.13 Å, all at 3.65 Å, all at 5.46 Å and none of the Co2–Co2 pairs at 5.49 Å)", "energy_meV_per_magnetic_atom": -16.4}, {"order": "spins opposed in all of the Co1–Co2 pairs at 3.13 Å, all at 3.65 Å, 1/3 at 5.46 Å and none of the Co2–Co2 pairs at 5.49 Å", "energy_meV_per_magnetic_atom": -15.4}, {"order": "spins opposed in 1/3 of the Co1–Co2 pairs at 3.13 Å, all at 3.65 Å, all at 5.46 Å and 2/3 of the Co2–Co2 pairs at 5.49 Å", "energy_meV_per_magnetic_atom": -13.9}, {"order": "parallel spins", "energy_meV_per_magnetic_atom": 0}]}, "structure": {"cell": {"a": 7.5, "c": 14.23}, "sites": [["Ba", "3a", 0.0215, 0.2261, 0], ["Ba", "3a", 0.496, 0.1677, 0.8293], ["Co", "3a", -0.0043, 0.7168, 0.9529], ["Co", "3a", 0.0828, 0.5348, 0.7715], ["F", "3a", -0.0192, 0.5491, 0.6524], ["F", "3a", 0.0382, 0.6126, 0.2356], ["F", "3a", 0.0196, 0.1412, 0.5623], ["F", "3a", 0.1647, 0.7908, 0.0657], ["F", "3a", 0.1697, 0.6171, 0.9113], ["F", "3a", 0.1983, 0.0302, 0.6791], ["F", "3a", 0.2273, 0.5494, 0.4232], ["F", "3a", 0.3843, 0.1003, 0.1648], ["F", "3a", 0.4003, 0.2931, 1.0175], ["F", "3a", 0.3831, 0.26, 0.4899], ["F", "3a", 0.553, 0.3862, 0.6728]], "relaxed_in": "r²SCAN+U (U = 2.3 eV on Co)", "starting_structure": "a calculated one from the Materials Project"}, "ground_state": {"method": "r²SCAN+U", "program": "dft", "energy_above_hull_meV_per_atom": 137}, "notes_on_the_results": {"notes": ["By their coarse meshes of k-points, the list's energies can be several meV off.", "The crystal's relaxation moved far from the starting structure.", "Another structure of this formula, one from the Materials Project in space group P3_2 too but with its atoms arranged differently, lies 31 meV per atom below the crystal.", "Spins are opposed in all of the Co1–Co2 pairs at 3.14 Å and in all at 3.67 Å. The pairs that F bridges at over 140° are Co–F–Co at 3.67 Å (141°), all opposed.", "This is the lowest state found from 19 collinear starts. The list's distances and energies, per Co, are from rougher runs with fewer k-points, on the structure relaxed from parallel spins. With the two compared states relaxed and with the full k-points, this state lies 18.9 meV per Co below parallel spins. The list leaves out further states, from −12.7 up.", "The electrons with a U may settle in several states, and this is the lowest that a search found in this cell."]}}